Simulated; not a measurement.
{"formula": "Cs2SrCeSe4", "space_group": "P2/m", "property": "refractive index and optical absorption", "method": {"name": "r²SCAN+rVV10 by independent particles, moved to HSE06's gap, without excitons, local fields, phonons or spin–orbit coupling", "program": "dft", "known_error": "In our tests on 54 crystals with direct gaps over 1.2 eV, it missed the refractive index measured below the gap by 3% on average, while Abbe numbers were about a quarter too high, and absorption near the edge was often only half the measured."}, "notes": ["The onsets share the error of HSE06's gap. In our three tests on gaps that end in an empty f level, HSE06 without spin–orbit coupling lay 0 to 1.1 eV above the measured optical gap.", "Coordinates of k are in the reciprocal axes of the conventional cell.", "The remaining notes are on the crystal's structure and ground state.", "r²SCAN leaves the 4f electron of trivalent Ce at the Fermi level, which can make an insulator a metal. A partly filled 4f shell has several states in r²SCAN, and a calculation can end in one that is up to 0.1 eV per atom above the lowest."], "caution": "Some of these results are doubtful; see the notes after them.", "structure": {"cell": {"a": 7.624, "b": 4.413, "c": 8.661, "beta": 106.98}, "sites": [["Cs", "1a", 0, 0, 0], ["Cs", "1e", 0.5, 0.5, 0], ["Sr", "1f", 0, 0.5, 0.5], ["Ce", "1g", 0.5, 0, 0.5], ["Se", "2m", 0.2562, 0, 0.6918], ["Se", "2n", 0.2894, 0.5, 0.3121]], "relaxed_in": "r²SCAN+rVV10", "starting_structure": "a calculated one from the Alexandria database"}, "values": {"refractive_index_at_long_wavelengths": 2.25, "electronic_permittivity": 5.08, "refractive_index_at_589_nm": 2.61, "refractive_index_at_589_nm_by_polarisation": {"at 39° from c": 2.34, "along b": 2.71, "at 22° from a": 2.74}, "birefringence_at_long_wavelengths": 0.172, "birefringence_at_589_nm": 0.399, "abbe_number": null, "onset_of_direct_absorption_at_1_per_μm_eV": 2.12, "onset_above_band_gap_eV": 0.48, "onset_of_direct_absorption_at_10_per_μm_eV": 2.54, "direct_absorption_at_589_nm_per_μm": 0.86, "efficiency_of_an_ideal_solar_cell_0.5_μm_thick_by_direct_absorption_percent": 15.2}, "ground_state": {"method": "r²SCAN+rVV10", "program": "dft", "energy_above_hull_meV_per_atom": 21, "magnetic_order": "none"}, "notes_on_the_results": {"notes": ["Every transition is moved up by 1.04 eV, which makes the least direct gap 1.92 eV, as in HSE06. The band gap in HSE06 is 1.64 eV, and without phonons nothing is absorbed between the two.", "The transition across r²SCAN+rVV10's least direct gap, at the zone-boundary point k = (0.5, 0, −0.5), is forbidden or nearly so: its Kane energy 2|p|²/m is under 0.01 eV. The first transition at that point whose mean Kane energy is 1 eV or more lies 2.36 eV higher.", "Some polarisation reaches 1 per μm at 2.06 eV, and at 2.32 eV all of them do, a spread of 0.26 eV. The first polarisation lies along b and the last at 34° from c, 90° apart.", "Up to 9 eV, the mean ε₂, smoothed by 0.1 eV, has peaks of 3.8 at 2.8 eV, 3.6 at 4.3 eV, 3.5 at 5.4 eV and 5.8 at 7.5 eV.", "Light of 589 nm lies above the direct gap, so the index there is the real part of a complex one, which we haven't tested and which can change fast with the wavelength. The mean index rises by 0.4165 from 656 to 486 nm, for an Abbe number of 3.9, which doesn't count, since the crystal absorbs at or near those wavelengths.", "Sunlight (AM1.5G) offers 24.5 mA/cm² above the band gap of 1.64 eV, of which a film 500 nm thick on a mirror, with no reflection at its front, absorbs 12.5 by direct transitions. With only the radiative loss of a perfect absorber with that gap, a film's efficiency would be 15.2%. That is as uncertain as the absorption near the edge.", "The shift exceeds the gap that it corrects, so the strength of the absorption near the edge is uncertain. r²SCAN+rVV10 misplaces the f levels of Ce, so the transitions from or to them are unreliable.", "Spin–orbit coupling, which is left out, narrows the least direct gap by 0.20 eV, and may move the onsets by as much. The absorption at 589 nm could then be much stronger.", "The remaining notes are on the crystal's structure and ground state.", "At its size, the gap in r²SCAN+rVV10 is typically 20 to 40% too narrow, by our tests, and can be under half the real one.", "Its Ce comes out tetravalent, with no moment, which is doubtful in a compound without N, O, F or Cl: in our tests Ce was trivalent in all 30 such compounds that had a gap and a measured structure, though most of their formulas ask for that. So the real crystal, if it exists, may have moments on Ce, and then a narrower gap or none, whatever the method's usual error."]}, "run_times": {"this_property": ["HSE06 single point with band energies (8 atoms, 54 k-points, bands at 6 k-points): 1.8 min on 16 vCPUs (AMD EPYC).", "r²SCAN+rVV10 single point with independent-particle optics (8 atoms, 120 k-points, 60-point k-mesh for the optics, 117 bands, k·p interpolation between the k-points): 62 s on 4 vCPUs (AMD EPYC).", "r²SCAN+rVV10 single point with independent-particle optics (8 atoms, 120 k-points, 1 k-point for the optics, 31 empty bands): 43 s on 4 vCPUs (AMD EPYC).", "Together these used 35 vCPU-minutes."]}}